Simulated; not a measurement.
{"formula": "La5YAu6", "space_group": "Immm", "property": "relaxed structure and formation energy", "method": {"name": "r²SCAN", "program": "our DFT code", "known_error": "On alloys and other crystals with few anions or none in our tests, it missed measured formation enthalpies by 0.05 eV per atom and volumes by 1.5% on average. Its competing phases and elements may have used any of our builds. Put on one zero, their energies agreed within 0.13 meV per atom in nine of ten, but about one magnetic run in fifty ended in another state."}, "notes": ["A learned potential took the relaxation's first steps, and DFT finished it. No distortion of lower symmetry was looked for, except any that an order of spins or orbitals brings, so the crystal may be unstable against one.", "The values with spin–orbit coupling rest on a further run, with no atom moved. All the others leave it out. In our tests on six compounds, our DFT code and VASP differed by 0.01 eV per atom on average in the coupling's effect on the formation energy.", "The hull is built from a list of measured and predicted phases of these elements, in the same method. Most of those were relaxed by a learned potential and then loosely by DFT, which in a few left the potential's cell as it was.", "In our tests the cohesive energies of 22 transition metals missed by 0.4 eV per atom on average, and a compound carries its elements' errors in proportion.", "The states at the Fermi level are averaged over about 0.1 eV.", "A label such as La1 counts that element's sites, in the structure's order.", "The formation energy is relative to double hcp La, hcp Y (ferromagnetic in r²SCAN, unlike the real metal; the moments lower that metal by about 40 meV per Y atom) and fcc Au.", "Our list of phases has no other structure of this formula, so none was compared."], "values": {"formation_energy_eV_per_atom": -0.846, "energy_above_hull_meV_per_atom": 64, "cohesive_energy_eV_per_atom": 4.54, "band_gap_eV": 0.0, "states_at_fermi_level_per_eV_per_atom": 0.72, "unenhanced_sommerfeld_coefficient_mJ_per_K2_per_mol_of_atoms": 1.69, "density_g_per_cm3": 10.41, "volume_Å3_per_atom": 26.12, "magnetic_order": "none", "formation_energy_with_spin_orbit_eV_per_atom": -0.866, "band_gap_with_spin_orbit_eV": 0.0, "states_at_fermi_level_with_spin_orbit_per_eV_per_atom": 0.65, "dimensions_of_bonding": 3, "is_polar": false, "nearest_neighbours_Å": {"Y–Au": 3.07, "La–Au": 3.18}, "neighbours": {"La1": "8 Au (4 at 3.20 and 4 at 3.36 Å), 4 La at 3.69 Å and 2 Y at 3.76 Å", "La2": "8 Au (4 at 3.18, 2 at 3.19 and 2 at 3.35 Å), 4 La (2 at 3.71 and 2 at 3.76 Å) and 2 Y at 3.79 Å", "La3": "8 Au (4 at 3.30, 2 at 3.33 and 2 at 3.34 Å) and 6 La (2 at 3.69, 2 at 3.71 and 2 at 3.76 Å)", "Y": "8 Au (4 at 3.07 and 4 at 3.11 Å) and 6 La (2 at 3.76 and 4 at 3.79 Å)", "Au1": "2 Y at 3.11 Å, 6 La (2 at 3.19, 2 at 3.33 and 2 at 3.36 Å) and 1 Au at 3.32 Å", "Au2": "1 Y at 3.07 Å, 7 La at 3.18 to 3.35 Å and 3 Au (1 at 3.54 and 2 at 3.64 Å)"}, "lowest_mixture_of_other_formulas": [{"formula": "LaAu", "space_group": "Cmcm", "share_of_atoms": 0.833, "formation_energy_eV_per_atom": -0.9, "structure_is_from": "the Materials Project"}, {"formula": "YAu", "space_group": "Cmcm", "share_of_atoms": 0.167, "formation_energy_eV_per_atom": -0.957, "structure_is_from": "the Materials Project"}], "energy_above_that_mixture_meV_per_atom": 64}, "structure": {"cell": {"a": 5.259, "b": 7.516, "c": 15.861}, "sites": [["La", "2a", 0, 0, 0], ["La", "4i", 0, 0, 0.3281], ["La", "4j", 0.5, 0, 0.1632], ["Y", "2d", 0.5, 0, 0.5], ["Au", "4h", 0, 0.221, 0.5], ["Au", "8l", 0, 0.2645, 0.1584]], "relaxed_in": "r²SCAN", "before_relaxation": {"source": "a calculated one from the Alexandria database", "space_group": "Immm", "cell": {"a": 5.304, "b": 7.482, "c": 15.965}, "sites": [["La", "2a", 0, 0, 0], ["La", "4i", 0, 0, 0.3297], ["La", "4j", 0.5, 0, 0.1646], ["Y", "2d", 0.5, 0, 0.5], ["Au", "4h", 0, 0.2274, 0.5], ["Au", "8l", 0, 0.2616, 0.1598]]}}, "notes_on_the_results": {"notes": ["No lower state came from starting with parallel or opposed spins."]}, "run_times": {"relaxation_and_ground_state": ["The learned potential PET-MAD, first guess at the structure, which DFT may not use (12 atoms): 13 s on 4 vCPUs (AMD EPYC).", "Our DFT code, r²SCAN single point, 13 runs (12 atoms): from 10 s (128 k-points, light settings) to 61 s (120 k-points, spin-polarised, light settings) on 4 vCPUs, summing to 8.2 min.", "Our DFT code, r²SCAN single point, 5 runs: from 15 s (24 atoms, 60 k-points, spin-polarised, light settings) to 36 s (24 atoms, 64 k-points, spin-polarised, light settings) on 16 vCPUs, summing to 2.1 min.", "Our DFT code, r²SCAN relaxation, 2 runs (12 atoms): 23 s (135 k-points, 5 steps) and 30 s (320 k-points, 4 steps) on 16 vCPUs (Intel Xeon).", "Our DFT code, r²SCAN single point with band energies (12 atoms, 144 k-points, bands at 136 k-points): 14 s on 16 vCPUs (AMD EPYC).", "Our DFT code, r²SCAN single point with density of states (12 atoms, 72 k-points, 576-point k-mesh for the density of states): 11 s on 16 vCPUs (AMD EPYC).", "Our DFT code, r²SCAN+SOC single point with density of states (12 atoms, 72 k-points, 576-point k-mesh for the density of states): 51 s on 16 vCPUs (AMD EPYC).", "Together these used 1.7 vCPU-hours."]}}